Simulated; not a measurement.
{"material": "amorphous Ge₈Se₆₅Te₂₇", "nominal_atomic_percent": {"Ge": 8.0, "Se": 65.0, "Te": 27.0}, "how_its_cells_were_made": "A learned potential (a NEP) cooled 6 melts of about 100 atoms (starting temperature 1200 K) at 0.7 K/ps, under 0.3 GPa, and another, PET-MAD, annealed them. VASP, in r²SCAN+rVV10 without spin, then relaxed each glass's atoms and volume at 0 K. The melts were cooled under a load, which was chosen to bring six trial glasses near their measured densities. So fast a quench leaves more disorder than a real glass has, and the composition may really crystallise or unmix.", "cell": "Number 1 of 5. One cell's values scatter about the glass's.", "atoms_in_the_cell": {"Ge": 8, "Se": 65, "Te": 27}, "structure": {"method": "A learned potential's quench, last relaxed in r²SCAN+rVV10 by our DFT code.", "cubic_cell_side_angstrom": 14.671, "positions_angstrom": {"Ge": [[10.58, 8.38, 2.37], [13.59, 3.47, 13.26], [13.6, 0.78, 10.78], [1.19, 6.14, 13.61], [0.53, 12.39, 11.79], [12.42, 14.65, 4.89], [0.51, 14.49, 3.0], [5.59, 7.33, 10.74]], "Se": [[11.45, 0.69, 6.93], [3.87, 12.06, 10.9], [0.9, 8.19, 0.14], [3.73, 11.78, 5.94], [7.03, 13.44, 4.16], [10.64, 10.9, 12.76], [6.51, 6.84, 6.22], [6.18, 1.06, 7.38], [9.83, 13.27, 10.45], [7.49, 6.35, 9.68], [6.41, 8.09, 12.85], [0.43, 10.59, 7.74], [14.42, 13.38, 4.97], [7.35, 6.05, 2.34], [11.52, 1.91, 10.48], [13.71, 14.21, 1.13], [13.97, 7.15, 7.49], [1.65, 4.58, 7.73], [3.51, 9.41, 5.84], [12.66, 9.59, 2.38], [3.58, 5.99, 10.85], [3.35, 6.15, 7.3], [11.85, 2.32, 14.42], [0.99, 8.46, 8.45], [4.49, 1.19, 5.79], [7.51, 13.03, 10.24], [3.28, 9.8, 10.4], [7.09, 11.12, 11.52], [13.14, 13.56, 12.13], [12.73, 1.97, 3.54], [5.08, 8.97, 9.12], [2.74, 13.84, 2.57], [5.3, 0.54, 11.71], [3.93, 4.47, 1.86], [10.76, 6.4, 3.63], [7.56, 12.06, 5.95], [1.99, 13.27, 10.07], [0.41, 2.13, 3.51], [0.11, 6.21, 11.49], [5.64, 5.65, 0.74], [12.68, 5.52, 12.39], [2.56, 0.86, 7.15], [3.43, 5.43, 13.13], [10.81, 13.16, 3.97], [0.44, 2.28, 11.9], [2.99, 1.48, 14.53], [8.93, 9.78, 3.33], [11.58, 11.28, 6.79], [8.49, 9.27, 7.92], [8.22, 2.33, 9.88], [12.07, 4.58, 6.39], [14.53, 10.15, 11.39], [7.22, 3.05, 4.48], [4.47, 2.19, 1.54], [4.04, 2.33, 12.62], [8.23, 3.87, 2.5], [9.99, 7.76, 0.11], [2.46, 11.46, 2.79], [9.63, 9.38, 9.94], [4.9, 8.92, 1.27], [14.43, 0.04, 8.72], [0.38, 4.36, 0.31], [4.4, 9.16, 13.61], [8.98, 0.79, 1.51], [1.83, 12.28, 13.79]], "Te": [[5.69, 8.71, 4.65], [8.02, 10.89, 1.08], [14.42, 11.87, 0.53], [5.03, 11.23, 2.45], [8.86, 5.66, 11.75], [10.61, 4.58, 0.05], [10.9, 5.09, 8.57], [8.9, 4.05, 6.48], [2.02, 7.73, 2.38], [0.11, 6.58, 4.05], [12.99, 10.85, 9.22], [7.34, 3.36, 12.01], [10.17, 12.37, 0.13], [6.59, 3.56, 8.16], [13.49, 8.98, 4.72], [5.9, 12.08, 13.69], [13.38, 2.25, 7.48], [10.56, 9.07, 6.37], [11.91, 7.85, 9.13], [12.56, 5.5, 2.0], [5.57, 12.3, 7.59], [2.79, 2.64, 8.91], [9.09, 0.41, 3.91], [11.93, 8.83, 13.46], [4.95, 4.84, 5.69], [10.22, 0.49, 12.13], [6.85, 14.64, 13.69]]}}, "density": {"method": "The volume that VASP's r²SCAN+rVV10 gave after the learned potential's quench.", "known_error": "It was about 4% under the measured density in 32 chalcogenide glasses and films.", "g_per_cm3": 4.82}, "thermal_conductivity": {"method": "Calculated by the harmonic theory of Allen and Feldman, in r²SCAN+rVV10 without spin, by our plane-wave PAW DFT code. That relaxed the cell's atoms again at its volume, to 0.003 eV/Å, and found its force constants by perturbation theory, at 300 eV and Γ. They were interpolated to 4×4×4 wavevectors. The long-ranged forces of the Born charges are left out in this cell, where the filled and empty levels at that k-point, which may be a defect's, lie within 0.5 eV, and the levels there are smeared by 0.05 eV. A mode's diffusivity sums its couplings to the others by the heat flux, and we gave that sum's delta function a Gaussian's standard deviation of 0.32 meV, which is four spacings of the lower half of the modes. The modes have Bose–Einstein statistics, and the structure is frozen at every temperature. Anharmonicity, the long free paths of sound waves, any electrons' heat and a film's interfaces are left out.", "known_error": "It usually reads low, and it failed its check on changes. For about 35 chalcogenide glasses and films at room temperature, it gave a median of about 0.75 of the measured value, and 0.6 to 1.15 for eight in ten. Most bulk selenides read about 0.7, as did Ge₂Sb₂Te₅, the best-measured film, while one laboratory's films and two Te-rich glasses mostly read high. It followed the changes among bulk Ge–Ga–Se glasses, but among like tellurides it did worse than assuming none. Other temperatures are unchecked, and many such glasses soften or crystallise below 600 K.", "at_300_k_w_per_m_k": 0.13, "along_x_y_and_z_at_300_k_w_per_m_k": [0.135, 0.132, 0.121], "by_temperature_w_per_m_k": {"100 K": 0.121, "150 K": 0.126, "200 K": 0.128, "250 K": 0.129, "300 K": 0.13, "400 K": 0.13, "500 K": 0.13, "600 K": 0.131}}, "notes_on_the_results": {"remarks": ["One melt gave no relaxation. The relaxation stalled."]}, "run_times": ["r²SCAN+rVV10 relaxation, perturbation theory and Allen–Feldman sums in our DFT code (100 atoms): 1,115 s on 16 vCPUs (AMD EPYC)."]}